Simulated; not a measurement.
{"material": "Pm-3m MgAg(100) on Cmcm FeAl₆(001)", "family": "joints between two conductors", "design": {"substrate": "FeAl6", "film": "MgAg", "fit": 1}, "method": "One abrupt interface between two stoichiometric slabs in vacuum, at 0 K, with the film strained to the substrate. Indices are on the axes of each space group's standard setting. Each crystal was relaxed beforehand in r²SCAN+rVV10 in VASP. The learned potential PET-MAD ranked its faces and endings, and with D3 chose the arrangement, and but for magnetic metals and some other magnets set the film's thinning and inner displacements and each slab's far face, which DFT holds as they are. r²SCAN+rVV10 in our DFT code (PAW, 480 eV, dipole correction) relaxed up to 6 Å on each side of the interface, and the same atoms of each slab alone, for up to three pairs of endings. The values are those of the pair with the highest work of separation less the cost of its two cuts, which is the potential's less what the bare slabs gain in DFT.", "check_against_measurements": {"summary": "The works were compared with published values for 30 pairs. The 6 pairs of solid elements, whose values rest on estimated surface energies, were 0.27 J/m² off (root mean square), but the 24 of a metal on a carbide, nitride or boride, mostly measured as liquid drops and then raised by 28% (the median by which the solid metals' calculated surface energies exceed their liquids' measured surface tensions), were 1.3 J/m² too high on average, and their differences hardly beat predicting none (1.15 against 1.26 J/m²). The work functions of 41 faces, nearly all of elements, were 0.31 eV off, and 0.11 eV too low on average. Works between other compounds, and the distance, are unchecked. About a fifth of the library was added after this comparison: most of its magnets, ordered alloys and semimetals, every crystal of over 24 atoms, and those with Pr, Nd or a noble gas.", "properties": {"work of separation": {"bar": "missed, with an error in a change of 1.18 J/m², against a bar of 0.45 and 1.44 for predicting no change", "least_change_taken_as_resolved": "1.45 J/m²"}, "contact potential": {"bar": "missed, with an error in a change of 0.41 eV, against a bar of 0.30 and 0.82 for predicting no change", "least_change_taken_as_resolved": "0.45 eV"}}}, "warnings": ["Nothing tests how far the two crystals would react in time, or whether this interface could be grown. Other faces, endings or oxygen contents can give very different values."], "caution": "Some of these results are doubtful; see the notes after them.", "substrate": {"formula": "FeAl6", "space_group": "Cmcm", "lattice_lengths_A": [7.368, 6.39, 8.665], "face": "(001)", "cells_in_the_ending": 1, "outer_planes_before_relaxing": "Al, FeAl₂ at 1.3 Å, Al at 2.6 Å", "on_the_relaxed_bare_face": "each element's outermost atom lies at a depth of 0.0 Å for Al and 2.0 Å for Fe", "bare_work_function_eV": 4.35}, "film": {"formula": "MgAg", "space_group": "Pm-3m", "lattice_lengths_A": [3.286, 3.286, 3.286], "face": "(100)", "cells_in_the_ending": 1, "outer_planes_before_relaxing": "Ag, Mg at 1.6 Å", "on_the_relaxed_bare_face": "each element's outermost atom lies at a depth of 0.0 Å for Ag and 1.6 Å for Mg", "note": "The lattice lengths are the unstrained crystal's, and the bare levels the strained film's.", "bare_work_function_eV": 4.22}, "fit": "9 cells of MgAg(100) on 4 of FeAl₆(001), with [010] along [1-10], in 94.2 Å² and 156 atoms; the film is strained by −0.2% and −2.9% in the plane and +2.6% along its normal", "values": {"work_of_separation_J_per_m2": 2.31, "shortest_distance_across_A": 2.49, "contact_potential_eV": -0.13}, "standard_errors": {}, "definitions": {"work_of_separation_J_per_m2": "The energy to part the interface into two relaxed slabs, with the film still strained.", "shortest_distance_across_A": "The shortest distance between an atom of the substrate and one of the film.", "contact_potential_eV": "The film's work function less the substrate's, on the bare faces that join."}, "search": ["the learned potential PET-MAD, with D3's dispersion, relaxed 48 placings of 6 pairs of endings, and has a work of separation of 2.52 J/m² for this one", "FeAl₆ ends, before relaxing and in one cell of its face, in Al, FeAl₂ at 1.3 Å, Al at 2.6 Å", "MgAg ends, before relaxing and in one cell of its face, in Ag, Mg at 1.6 Å"], "other_endings": ["in the same DFT with FeAl₆ ending in Al, Al₂ at 0.9 Å, Al at 1.7 Å, which ranks 0.22 J/m² behind: contact potential +0.06 eV and work of separation 2.18 J/m², with a bare work function of 4.17 eV for FeAl₆ and Ag–Al nearest across (its joined cell's furthest atom, of Ag, moved 0.83 Å)", "in the same DFT with FeAl₆ ending in Al₂, Al at 0.9 Å, FeAl₂ at 2.2 Å, which ranks 0.24 J/m² behind: contact potential −0.41 eV and work of separation 2.06 J/m², with a bare work function of 4.63 eV for FeAl₆ and Ag–Al nearest across (its joined cell's furthest atom, of Ag, moved 0.75 Å)"], "bonding": "shortest distance across 2.49 Å (Ag–Al, the film's atom first); contacts within 1.17 times their covalent radii and 0.7 Å of both atoms' shortest: Ag–Al 30.8 per nm² at 2.49–3.07 Å, Mg–Al 3.2 per nm² at 2.73–2.98 Å, Ag–Fe 8.5 per nm² at 2.76–3.05 Å", "structure": {"cell_A": [[-9.753, 0.0, 0.0], [3.497, -9.655, 0.0], [0.0, 0.0, 38.4]], "symbols": "Al Al Al Fe Al Al Al Al Al Al Fe Al Al Al Al Al Al Fe Al Al Al Al Al Al Fe Al Al Al Al Al Al Fe Al Al Al Al Al Al Fe Al Al Al Al Al Al Fe Al Al Al Al Al Al Fe Al Al Al Al Al Al Fe Al Al Al Al Al Al Fe Al Al Al Al Al Al Fe Al Al Al Al Al Al Fe Al Al Al Mg Ag Mg Ag Mg Ag Mg Ag Mg Ag Mg Ag Mg Ag Mg Ag Mg Ag Mg Ag Mg Ag Mg Ag Mg Ag Mg Ag Mg Ag Mg Ag Mg Ag Mg Ag Mg Ag Mg Ag Mg Ag Mg Ag Mg Ag Mg Ag Mg Ag Mg Ag Mg Ag Mg Ag Mg Ag Mg Ag Mg Ag Mg Ag Mg Ag Mg Ag Mg Ag Mg Ag", "substrate_atoms": 84, "positions_from_the_learned_potential_A": [[-4.58, -4.41, 6.75], [-1.26, -0.83, 6.65], [-2.3, -3.12, 7.37], [-0.94, -4.67, 8.89], [-2.73, -0.58, 9.01], [-4.78, -2.33, 8.68], [-2.26, -3.13, 10.08], [-0.96, -0.89, 11.01], [-4.69, -3.92, 11.02], [-3.4, -1.7, 11.87], [-4.72, -0.18, 13.19], [-2.92, -4.3, 13.19], [-0.9, -2.54, 13.19], [-3.38, -1.73, 14.47], [-4.65, -3.95, 15.38], [-0.97, -0.83, 15.31], [-2.16, -3.09, 16.23], [-0.87, -4.62, 17.45], [-2.62, -0.51, 17.48], [-4.64, -2.31, 17.52], [-2.27, -3.03, 18.84], [-0.39, -9.23, 6.75], [-6.83, -5.66, 6.65], [1.88, -7.94, 7.37], [3.24, -9.5, 8.89], [1.46, -5.41, 9.01], [-0.59, -7.16, 8.68], [1.92, -7.95, 10.08], [-6.52, -5.72, 11.01], [-0.5, -8.75, 11.02], [0.79, -6.53, 11.87], [-0.53, -5.01, 13.19], [1.26, -9.13, 13.19], [-6.46, -7.37, 13.19], [0.77, -6.52, 14.49], [-0.39, -8.85, 15.29], [-6.63, -5.57, 15.41], [2.01, -7.9, 16.2], [3.33, -9.42, 17.31], [1.51, -5.18, 17.86], [-0.37, -7.09, 17.29], [1.97, -8.0, 18.85], [0.3, -4.41, 6.75], [-6.14, -0.83, 6.65], [-7.18, -3.12, 7.37], [-5.82, -4.67, 8.89], [-7.61, -0.58, 9.01], [0.1, -2.33, 8.68], [-7.14, -3.13, 10.08], [-5.83, -0.89, 11.01], [0.19, -3.92, 11.02], [-8.28, -1.7, 11.87], [-9.59, -0.18, 13.19], [-7.8, -4.3, 13.19], [-5.77, -2.54, 13.19], [-8.24, -1.73, 14.53], [0.32, -3.99, 15.41], [-5.82, -0.9, 15.32], [-7.12, -3.04, 16.56], [-5.71, -4.66, 17.49], [-7.58, -0.45, 17.27], [0.15, -2.24, 17.64], [-6.01, -0.81, 19.38], [-5.27, -9.23, 6.75], [-1.95, -5.66, 6.65], [-2.99, -7.94, 7.37], [-1.63, -9.5, 8.89], [-3.42, -5.41, 9.01], [-5.47, -7.16, 8.68], [-2.95, -7.95, 10.08], [-1.65, -5.72, 11.01], [-5.38, -8.75, 11.02], [-4.09, -6.53, 11.87], [-5.41, -5.01, 13.19], [-3.61, -9.13, 13.19], [-1.59, -7.37, 13.19], [-4.13, -6.48, 14.53], [-5.31, -8.75, 15.28], [-1.69, -5.6, 15.34], [-2.83, -7.91, 16.16], [-1.55, -9.49, 17.33], [-3.31, -5.31, 17.61], [-5.4, -7.1, 17.57], [-2.45, -7.81, 18.8], [-2.19, -4.83, 31.75], [-0.52, -6.44, 30.16], [-2.19, -4.83, 28.46], [-0.52, -6.44, 26.81], [-2.19, -4.83, 25.13], [-0.55, -6.47, 23.38], [-2.16, -4.82, 21.58], [-0.3, -6.32, 19.88], [-2.11, -8.05, 31.75], [-3.93, -0.0, 30.16], [-2.1, -8.05, 28.46], [-3.94, -0.01, 26.81], [-2.1, -8.05, 25.13], [-0.42, -9.63, 23.43], [-2.19, -8.14, 21.66], [-0.26, -9.3, 19.86], [-5.52, -1.62, 31.75], [-3.85, -3.22, 30.16], [-5.52, -1.62, 28.46], [-3.85, -3.22, 26.81], [-5.52, -1.61, 25.13], [-3.78, -3.24, 23.52], [-5.51, -1.69, 21.93], [-4.51, -3.52, 19.91], [1.06, -4.83, 31.75], [-7.02, -6.44, 30.16], [1.06, -4.83, 28.46], [-7.02, -6.44, 26.81], [1.06, -4.83, 25.13], [-7.08, -6.47, 23.56], [1.21, -4.85, 21.86], [-6.75, -5.92, 19.92], [1.15, -8.05, 31.75], [-0.68, -0.0, 30.16], [1.15, -8.05, 28.46], [-0.68, -0.01, 26.81], [1.15, -8.05, 25.13], [-0.71, -0.08, 23.39], [1.24, -8.02, 21.73], [-0.97, -0.72, 19.76], [-2.27, -1.62, 31.75], [-0.6, -3.22, 30.16], [-2.27, -1.62, 28.46], [-0.6, -3.22, 26.81], [-2.27, -1.61, 25.13], [-0.58, -3.18, 23.32], [-2.45, -1.72, 21.68], [-0.15, -3.47, 20.06], [-5.44, -4.83, 31.75], [-3.77, -6.44, 30.16], [-5.44, -4.83, 28.46], [-3.77, -6.44, 26.81], [-5.44, -4.83, 25.13], [-3.66, -6.45, 23.42], [-5.46, -4.81, 22.07], [-4.0, -6.29, 20.14], [-5.36, -8.05, 31.75], [-7.19, -0.0, 30.16], [-5.36, -8.05, 28.46], [-7.19, -0.01, 26.81], [-5.36, -8.05, 25.13], [-7.21, -0.0, 23.51], [-5.45, -7.96, 21.92], [-4.84, -8.97, 19.54], [-8.77, -1.62, 31.75], [-7.1, -3.22, 30.16], [-8.77, -1.62, 28.46], [-7.1, -3.22, 26.81], [-8.77, -1.61, 25.13], [-7.17, -3.16, 23.56], [-8.6, -1.5, 21.55], [-7.2, -3.13, 19.46]], "relaxed_positions_A": [[-4.58, -4.41, 6.75], [-1.26, -0.83, 6.65], [-2.3, -3.12, 7.37], [-0.94, -4.67, 8.89], [-2.73, -0.58, 9.01], [-4.78, -2.33, 8.68], [-2.26, -3.13, 10.08], [-0.96, -0.89, 11.01], [-4.69, -3.92, 11.02], [-3.4, -1.7, 11.87], [-4.72, -0.18, 13.19], [-2.92, -4.3, 13.19], [-0.9, -2.54, 13.19], [-3.39, -1.74, 14.48], [-4.63, -3.96, 15.41], [-1.0, -0.79, 15.34], [-2.17, -3.07, 16.26], [-0.89, -4.61, 17.48], [-2.63, -0.48, 17.52], [-4.65, -2.28, 17.55], [-2.28, -3.03, 18.87], [-0.39, -9.23, 6.75], [-6.83, -5.66, 6.65], [1.88, -7.94, 7.37], [3.24, -9.5, 8.89], [1.46, -5.41, 9.01], [-0.59, -7.16, 8.68], [1.92, -7.95, 10.08], [-6.52, -5.72, 11.01], [-0.5, -8.75, 11.02], [0.79, -6.53, 11.87], [-0.53, -5.01, 13.19], [1.26, -9.13, 13.19], [-6.46, -7.37, 13.19], [0.77, -6.54, 14.49], [-0.39, -8.84, 15.32], [-6.65, -5.54, 15.44], [2.0, -7.85, 16.26], [3.33, -9.39, 17.34], [1.48, -5.15, 17.93], [-0.39, -7.08, 17.36], [1.99, -7.98, 18.91], [0.3, -4.41, 6.75], [-6.14, -0.83, 6.65], [-7.18, -3.12, 7.37], [-5.82, -4.67, 8.89], [-7.61, -0.58, 9.01], [0.1, -2.33, 8.68], [-7.14, -3.13, 10.08], [-5.83, -0.89, 11.01], [0.19, -3.92, 11.02], [-8.28, -1.7, 11.87], [-9.59, -0.18, 13.19], [-7.8, -4.3, 13.19], [-5.77, -2.54, 13.19], [-8.26, -1.75, 14.54], [0.33, -4.0, 15.44], [-5.84, -0.86, 15.34], [-7.13, -3.03, 16.61], [-5.71, -4.65, 17.54], [-7.59, -0.42, 17.33], [0.13, -2.21, 17.65], [-5.99, -0.81, 19.43], [-5.27, -9.23, 6.75], [-1.95, -5.66, 6.65], [-2.99, -7.94, 7.37], [-1.63, -9.5, 8.89], [-3.42, -5.41, 9.01], [-5.47, -7.16, 8.68], [-2.95, -7.95, 10.08], [-1.65, -5.72, 11.01], [-5.38, -8.75, 11.02], [-4.09, -6.53, 11.87], [-5.41, -5.01, 13.19], [-3.61, -9.13, 13.19], [-1.59, -7.37, 13.19], [-4.12, -6.51, 14.52], [-5.31, -8.76, 15.31], [-1.7, -5.59, 15.36], [-2.84, -7.89, 16.2], [-1.55, -9.47, 17.38], [-3.32, -5.31, 17.65], [-5.39, -7.1, 17.61], [-2.5, -7.82, 18.84], [-2.2, -4.83, 31.86], [-0.53, -6.43, 30.27], [-2.2, -4.83, 28.57], [-0.53, -6.43, 26.92], [-2.2, -4.83, 25.24], [-0.56, -6.45, 23.45], [-2.16, -4.81, 21.67], [-0.37, -6.33, 19.95], [-2.12, -8.04, 31.86], [-3.95, 0.0, 30.27], [-2.12, -8.04, 28.57], [-3.95, 0.0, 26.92], [-2.12, -8.04, 25.24], [-0.43, -9.62, 23.48], [-2.19, -8.12, 21.72], [-0.25, -9.28, 19.91], [-5.53, -1.61, 31.86], [-3.87, -3.22, 30.27], [-5.53, -1.61, 28.57], [-3.87, -3.22, 26.92], [-5.53, -1.61, 25.24], [-3.78, -3.23, 23.58], [-5.52, -1.7, 21.97], [-4.51, -3.55, 19.94], [1.05, -4.83, 31.86], [-7.03, -6.43, 30.27], [1.05, -4.83, 28.57], [-7.03, -6.43, 26.92], [1.05, -4.83, 25.24], [-7.1, -6.45, 23.64], [1.2, -4.83, 21.9], [-6.72, -5.89, 19.94], [1.13, -8.04, 31.86], [-0.7, 0.0, 30.27], [1.13, -8.04, 28.57], [-0.7, 0.0, 26.92], [1.13, -8.04, 25.24], [-0.73, -0.09, 23.45], [1.23, -8.0, 21.79], [-0.99, -0.72, 19.79], [-2.28, -1.61, 31.86], [-0.61, -3.22, 30.27], [-2.28, -1.61, 28.57], [-0.61, -3.22, 26.92], [-2.28, -1.61, 25.24], [-0.6, -3.18, 23.42], [-2.45, -1.72, 21.72], [-0.14, -3.5, 20.06], [-5.45, -4.83, 31.86], [-3.78, -6.43, 30.27], [-5.45, -4.83, 28.57], [-3.78, -6.43, 26.92], [-5.45, -4.83, 25.24], [-3.66, -6.46, 23.51], [-5.46, -4.82, 22.14], [-3.99, -6.31, 20.23], [-5.37, -8.04, 31.86], [-7.2, 0.0, 30.27], [-5.37, -8.04, 28.57], [-7.2, 0.0, 26.92], [-5.37, -8.04, 25.24], [-7.2, -0.01, 23.56], [-5.46, -7.97, 22.0], [-4.86, -8.98, 19.61], [-8.78, -1.61, 31.86], [-7.12, -3.22, 30.27], [-8.78, -1.61, 28.57], [-7.12, -3.22, 26.92], [-8.78, -1.61, 25.24], [-7.19, -3.15, 23.63], [-8.64, -1.53, 21.6], [-7.19, -3.12, 19.56]], "largest_force_eV_per_A": 0.023}, "notes_on_the_results": {"warnings": ["The joined cell has rearranged, moving an atom of Al in FeAl₆ by 2.6 Å and an atom of Ag in MgAg by 1.5 Å, and another search could end elsewhere.", "Alone, the slab of FeAl₆ has rearranged, moving an atom of Al by 2.7 Å. Its bare levels are that slab's, and the work is measured against it."]}, "run_times": ["structure search with the learned potential PET-MAD and D3 (156 atoms): 305 s on 16 vCPUs (AMD EPYC).", "r²SCAN+rVV10 relaxation of a slab in our DFT code, 7 runs (72 to 156 atoms): 49 to 676 s each on 16 vCPUs (Intel Xeon).", "r²SCAN+rVV10 single point of a slab in our DFT code, 7 runs (72 to 156 atoms): 79 to 617 s each on 16 vCPUs (Intel Xeon)."]}